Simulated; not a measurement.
{"formula": "VPd9Au2", "space_group": "P4/mmm", "property": "magnetic ground state among collinear orders", "method": {"name": "r²SCAN", "program": "dft", "known_error": "On metals of V to Ni other than oxides and halides in our tests, it told rightly whether a magnet has a net moment or is an antiferromagnet in 82 of 96, made strong magnets' net moments 14% too large on average, and gave moments to 13 of 22 that have no magnetic order. Its competing phases and elements may have used any of our builds. Put on one zero, their energies agreed within 0.13 meV per atom in nine of ten, but about one magnetic run in fifty ended in another state."}, "notes": ["The moments are spins alone, and a site's is that within a sphere whose radius is about 0.4 of its atom's shortest bond.", "The values with spin–orbit coupling rest on a further run, with no atom moved and the spins started along c. All the others leave it out.", "Plain r²SCAN's moments in the antiferromagnetic metals that we tested were about right where the measured ones are large, but 1 to 2 μB too high where those are about 2 μB or less. Plain r²SCAN also gives moments, small or large, to many metals that have no magnetic order."], "caution": "Some of these results are doubtful; see the notes after them.", "structure": {"cell": {"a": 3.926, "c": 11.829}, "sites": [["V", "1a", 0, 0, 0], ["Pd", "1c", 0.5, 0.5, 0], ["Pd", "2e", 0, 0.5, 0.5], ["Pd", "2h", 0.5, 0.5, 0.3273], ["Pd", "4i", 0, 0.5, 0.1568], ["Au", "2g", 0, 0, 0.3309]], "relaxed_in": "r²SCAN", "starting_structure": "a calculated one from the Alexandria database"}, "values": {"magnetic_order": "antiferromagnetic", "kind_of_order_is_decided_in_this_method": true, "net_moment_μB_per_formula_unit": 0.0, "site_moments_μB": {"V": [1.41, -1.41]}, "with_spin_orbit": {"sizes_of_spin_moments_μB": {"V": 1.43}}, "without_it_on_the_same_k_points": {"sizes_of_spin_moments_μB": {"V": 1.43}}, "list_of_orders": [{"order": "the ground state's order (spins opposed in all of the V–V pairs at 3.93 Å and none at 11.83 Å)", "energy_meV_per_magnetic_atom": -21}, {"order": "spins opposed in all of the V–V pairs at 3.93 Å and all at 11.83 Å", "energy_meV_per_magnetic_atom": -10.5}, {"order": "parallel spins", "energy_meV_per_magnetic_atom": 0}, {"order": "spins opposed in none of the V–V pairs at 3.93 Å and all at 11.83 Å", "energy_meV_per_magnetic_atom": 1.1}]}, "ground_state": {"method": "r²SCAN", "program": "dft", "energy_above_hull_meV_per_atom": 14}, "notes_on_the_results": {"notes": ["By their coarse meshes of k-points, the list's energies can be several meV off.", "Spins are opposed in all of the V–V pairs at 3.93 Å and in none at 5.55 Å. The spins form alternating (110) layers, 2.8 Å apart.", "This is the lowest state found from seven collinear starts. The list's distances and energies, per V, are from rougher runs with fewer k-points, on the structure relaxed from parallel spins. With the full k-points, and relaxed only where that promised a gain, this state lies 18.2 meV per V below parallel spins. Relaxing this order promised next to no gain, so its structure is the one to which the parallel start relaxed. The list leaves out further states, from +25 up."]}}